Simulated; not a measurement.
{"formula": "YZr2Ga9", "space_group": "P4/mmm", "property": "optical response and colour of a metal", "method": {"name": "r²SCAN", "program": "dft", "known_error": "In our tests on 21 metals, its reflectance near 633 nm missed the measured one by 4 percentage points in the median, but by 19 to 28 in copper, TiN and AuAl₂, and in an earlier test by 38 in VN."}, "notes": ["The spectrum is that of independent particles, without local fields or spin–orbit coupling. The free electrons' damping isn't calculated, but taken as 0.1 eV. The transitions between bands are smeared by 0.1 eV, and their lifetimes, which would smooth peaks and dips, are left out.", "A reflectance is a flat surface's at normal incidence, and the colour is that of its mirror reflection in daylight. They and ε are means over polarisations. The film is free-standing and has that mean ε, and the sunlight is AM1.5G. The sphere is far smaller than the wavelength, and a value for a range is a mean over photon energy. The dip is the lowest clear local minimum from 390 to 750 nm, and its place is only rough.", "The lowest plasmon is taken as the first energy at which ε₁ rises through zero with an ε₂ under 2, or under 5 if that zero is sharp. The strongest peak of energy loss can lie far higher. Over 8 eV ε₁ often grazes zero, so the plasmon can be many eV wide, and another zero could have counted. Its energy hasn't been tested against measurement."], "structure": {"cell": {"a": 4.137, "c": 12.402}, "sites": [["Y", "1a", 0, 0, 0], ["Zr", "2g", 0, 0, 0.3385], ["Ga", "1c", 0.5, 0.5, 0], ["Ga", "2e", 0, 0.5, 0.5], ["Ga", "2h", 0.5, 0.5, 0.3344], ["Ga", "4i", 0, 0.5, 0.1726]], "relaxed_in": "r²SCAN", "starting_structure": "a calculated one from the Alexandria database"}, "values": {"unscreened_plasma_energy_of_free_electrons_eV": 6.02, "polarisation_of_plasmon_and_onset": "none, as they are those of the mean ε", "lowest_plasmon_eV": 14.87, "interband_onset_eV": null, "reflectance_percent": {"450 nm": 64, "550 nm": 61, "633 nm": 59, "650 nm": 59}, "permittivity_at_633_nm": {"ε1": -3.3, "ε2": 24}, "dip_in_reflectance": {"wavelength_nm": 630, "reflectance_percent": 59}, "interband_ε2": {"0.5 eV": 125, "0.75 eV": 48, "1 eV": 28, "1.25 eV": 24, "1.5 eV": 22, "2 eV": 24, "3 eV": 17, "5 eV": 9.8}, "plasmonic_quality_−ε1/ε2_at_633_nm": 0.14, "colour_CIELAB": {"L*": 82, "a*": 0, "b*": -2, "C*": 2}, "sunlight_absorbed_by_an_opaque_piece_percent": 31, "daylight_through_a_10_nm_film_percent": 17, "width_of_hyperbolic_range_eV": 0.0, "absorption_of_a_small_sphere_in_water_um2_per_um3": {"400 to 700 nm": 12, "700 to 1350 nm": 4.4}, "mean_interband_ε2_from_800_to_2500_nm": 40}, "ground_state": {"method": "r²SCAN", "program": "dft", "energy_above_hull_meV_per_atom": 41, "magnetic_order": "none"}, "notes_on_the_results": {"notes": ["With the transitions between bands, the lowest plasmon lies at 14.87 eV, where the mean ε₁ rises through zero and ε₂, with the free electrons' part, is 0.17.", "The mean ε₂ of the transitions between bands is already over 1 at 0.3 eV, the lowest energy that is looked at, so no onset is given. A clear window, in which it stays under 1 just above the plasmon, is looked for only where the plasmon lies under 5 eV.", "The absorption of a small sphere of it in water has no strong, clear peak between 0.5 and 5 eV, but rises to 54 μm² per μm³ by 5 eV. The sphere's plasmon needs ε₁ near −3.5 and a small ε₂."]}, "run_times": {"this_property": ["r²SCAN single point with independent-particle optics (12 atoms, 288 k-points, 156 bands, k·p interpolation between the k-points): 3.0 min on 4 vCPUs (Intel Xeon)."]}}